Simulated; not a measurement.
{"formula": "K4ZnP2", "space_group": "R-3m", "property": "lattice thermal conductivity", "of": {"temperature_K": 300}, "method": {"name": "the phonons' Boltzmann equation with three-phonon, four-phonon and isotope scattering, and wave-like tunnelling between branches, on forces from r²SCAN+rVV10", "program": "The DFT code, phono3py 4.13 and FourPhonon 1.3, with our own scripts for the force constants", "known_error": "In our test of r²SCAN near 300 K on 7 crystals with such strongly damped phonons, it was typically a factor of 1.4 from the measured value, and mostly too low."}, "notes": ["The conductivity is a mean over directions, for the perfect lattice as it is at 0 K, whether or not that survives to this temperature.", "The force constants were fitted to the forces in 114 randomly displaced supercells, with Born charges found by perturbation theory with r²SCAN.", "The strongest bonds set the cubic forces' share, which says little of a loosely held atom.", "The carriers' medians are weighted by the heat that each mode carries, and that of the free path needn't be the product of the other two. These medians follow whichever modes still carry the heat, so more scattering can raise them.", "Branches are counted from the lowest at each wavevector.", "The phonons' mesh has 1,521 wavevectors, and a listed mode's share of the heat is that of all its equivalent wavevectors together. The modes nearest Γ also stand for the longer waves that the mesh misses, so their shares, and those of the lowest frequencies, depend on the mesh.", "Tunnelling between branches is in the conductivity, and is left out of the shares of the heat and of the medians.", "An element's sites are numbered in the order in which the structure lists them.", "Wavevectors q are in the reciprocal axes of the conventional cell.", "The remaining notes are on the crystal's structure and ground state.", "The gap in r²SCAN+rVV10 is typically 20 to 30% too narrow, by our tests."], "caution": "Some of these results are doubtful; see the notes after them.", "structure": {"cell": {"a": 5.591, "c": 25.972}, "sites": [["K", "6c", 0, 0, 0.2084], ["K", "6c", 0, 0, 0.384], ["Zn", "3a", 0, 0, 0], ["P", "6c", 0, 0, 0.0844]], "relaxed_in": "r²SCAN+rVV10", "starting_structure": "a measured one from the Crystallography Open Database"}, "values": {"conductivity_W_per_m_K": 1.6, "conductivity_by_axis_W_per_m_K": {"a": 1.7, "b": 1.7, "c": 1.4}, "isotopically_pure_conductivity_W_per_m_K": 1.6, "conductivity_in_100_nm_grains_W_per_m_K": 1.2, "conductivity_by_axis_within_one_100_nm_grain_W_per_m_K": {"a": 1.3, "b": 1.3, "c": 1.1}, "frequency_below_which_heat_is_carried_in_100_nm_grains_cm-1": {"50%": 45, "90%": 103}, "percent_of_heat_by_the_lowest_three_branches_in_100_nm_grains": 63, "lattice_thermal_diffusivity_mm2_per_s": 1.3, "isochoric_heat_capacity_MJ_per_m3_K": 1.18, "heat_carriers": {"median_free_path_nm": 16, "median_speed_km_per_s": 2.2, "median_lifetime_ps": 6.9, "percent_of_heat_capacity_that_carries_half_the_heat": 1.5}, "frequency_below_which_heat_is_carried_cm-1": {"50%": 39, "90%": 91}, "percent_of_heat_by_frequency_cm-1": {"0 to 20": 15, "20 to 40": 36, "40 to 60": 21, "60 to 80": 14, "80 to 100": 5, "100 to 120": 4, "over 120": 5}, "percent_of_heat_by_branch": {"1": 25, "2": 22, "3": 23, "4": 7, "5": 5, "6": 6, "7 to 21": 11}, "modes_that_carry_the_most_heat": [{"branch": 3, "at": "q = (1/13, 0, 0)", "equivalent_wavevectors": 6, "frequency_cm-1": 22, "speed_km_per_s": 4.1, "lifetime_ps": 27, "percent_of_heat": 4.2}, {"branch": 2, "at": "q = (1/13, 0, 0)", "equivalent_wavevectors": 6, "frequency_cm-1": 13, "speed_km_per_s": 2.4, "lifetime_ps": 52, "percent_of_heat": 2.7}, {"branch": 1, "at": "q = (1/13, 0, 0)", "equivalent_wavevectors": 6, "frequency_cm-1": 8, "speed_km_per_s": 1.6, "lifetime_ps": 110, "percent_of_heat": 2.6}, {"branch": 3, "at": "q = (0, 1/13, 1/3)", "equivalent_wavevectors": 6, "frequency_cm-1": 26, "speed_km_per_s": 3.8, "lifetime_ps": 20, "percent_of_heat": 2.2}, {"branch": 1, "at": "q = (1/13, 0, 1/3)", "equivalent_wavevectors": 6, "frequency_cm-1": 15, "speed_km_per_s": 2.2, "lifetime_ps": 50, "percent_of_heat": 1.9}, {"branch": 2, "at": "q = (1/13, 1/13, 1/3)", "equivalent_wavevectors": 12, "frequency_cm-1": 24, "speed_km_per_s": 2.9, "lifetime_ps": 18, "percent_of_heat": 1.9}, {"branch": 3, "at": "q = (1/13, 0, 1/3)", "equivalent_wavevectors": 6, "frequency_cm-1": 26, "speed_km_per_s": 3.7, "lifetime_ps": 18, "percent_of_heat": 1.8}, {"branch": 3, "at": "q = (0, 0, 1/3)", "equivalent_wavevectors": 2, "frequency_cm-1": 21, "speed_km_per_s": 4.7, "lifetime_ps": 28, "percent_of_heat": 1.6}], "heat_capacity_weighted_anharmonic_linewidth_percent_of_frequency": 4.3, "cubic_forces_at_classical_thermal_displacements_percent_of_harmonic": 25, "four_phonon_percent_of_heat_carrying_phonons_scattering": 10, "tunnelling_percent_of_conductivity": 9}, "ground_state": {"method": "r²SCAN+rVV10", "program": "dft", "energy_above_hull_meV_per_atom": 0, "magnetic_order": "none"}, "notes_on_the_results": {"notes": ["The conductivity would be 11% higher without four-phonon scattering, and 2% lower in the relaxation-time approximation.", "Our own correction for the longest sound waves, which phono3py's mesh samples poorly, gives 9% of the conductivity.", "The grains' walls are taken to scatter every phonon. The conductivity in grains includes 0.15 W/(m K) of tunnelling, which was calculated again with the walls' scattering added to the modes' widths. The values by axis within one grain include tunnelling.", "Tunnelling isn't calculated again for the mean values without four-phonon scattering and with one isotope of each element, but is held at 0.15 W/(m K).", "By the fitted force constants, the lowest optical mode at Γ is 52 cm⁻¹, moving the atoms mostly perpendicular to c, with 59% of its kinetic energy on K (30% on K1 and 29% on K2) and 41% on P; and the lowest mode of the waves that double the cell, at q = (0, 0, 3/2), is 28 cm⁻¹, moving the atoms mostly perpendicular to c, with 65% of its kinetic energy on K (44% on K1 and 22% on K2) and 35% on P. Under 40 cm⁻¹ the fit can be off by tens of cm⁻¹, and can hide a weak instability. A mode can be low because its atoms are heavy, so these shares needn't show which atom is held most loosely.", "At 300 K its phonons are strongly damped. Heat then also shifts their frequencies, which is left out, and can change the value by a third or more.", "A separate calculation of its harmonic spectrum, by frozen waves, found no imaginary mode at its own wavevectors."]}, "run_times": {"this_property": ["Drawing of randomly displaced supercells: 1 s on 4 vCPUs (AMD EPYC).", "r²SCAN+rVV10 single point, 78 runs: from 8 s (28 atoms, 2×2×2 k-mesh) to 23 s (35 atoms, 18 k-points) on 16 vCPUs, summing to 15 min.", "r²SCAN+rVV10 single point, 40 runs: from 14 s (21 atoms, 2×2×2 k-mesh) to 22 s (28 atoms, 6 k-points) on 4 vCPUs (AMD EPYC), summing to 12 min.", "r²SCAN DFPT permittivity and Born charges with their ground state (7 atoms, 108 k-points, further k-points of its own for the field's response): 15 s on 16 vCPUs (AMD EPYC).", "phono3py and FourPhonon, phonon Boltzmann transport with three-phonon scattering and randomly sampled four-phonon processes, after a fit of force constants to given forces (7 atoms, 1,521 three-phonon q-points): 4.0 min on 16 vCPUs (AMD EPYC).", "Together these used 6.0 vCPU-hours."]}}